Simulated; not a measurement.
{"formula": "CaNb2O6", "space_group": "Pbcn", "property": "relaxed structure and ground state", "method": {"name": "LAK", "program": "VASP 6.6.1", "in_general": "The crystal is relaxed with density functional theory in VASP, a plane-wave PAW code, using LAK, a meta-GGA functional, with spin. DFT starts from a learned potential's guess (PET-MAD or PET-OMat) where that lies near the starting structure, and from the starting structure too where the guess goes far. A few collinear magnetic orders are tried wherever a moment survives, and the relaxation keeps the starting symmetry unless such an order lowers it. All this is at 0 K, for perfectly ordered crystals, without zero-point energy, spin–orbit coupling, a Hubbard U or long-range dispersion forces. VASP gives the energies, forces and stresses, and our own optimiser moves the atoms and the cell, with the stress corrected for the finite cutoff."}, "values": {"volume_Å3_per_atom": 12.83, "density_g_per_cm3": 4.63, "formation_energy_eV_per_atom": -3.199, "band_gap_eV": 4.32, "least_direct_gap_eV": 4.41, "magnetic_order": "none"}, "structure": {"cell": {"a": 15.058, "b": 5.845, "c": 5.248}, "sites": [["Ca", "4c", 0, 0.2218, 0.25], ["Nb", "8d", 0.1646, 0.3103, 0.7066], ["O", "8d", 0.0879, 0.0995, 0.5967], ["O", "8d", 0.0997, 0.4298, 0.9935], ["O", "8d", 0.244, 0.3598, 0.3821]], "relaxed_in": "LAK", "starting_structure": "a measured one from the Crystallography Open Database", "before_relaxation": {"space_group": "Pbcn", "cell": {"a": 14.926, "b": 5.752, "c": 5.204}, "sites": [["Ca", "4c", 0, 0.2244, 0.25], ["Nb", "8d", 0.1653, 0.3166, 0.7013], ["O", "8d", 0.0893, 0.0997, 0.596], ["O", "8d", 0.1003, 0.428, 0.9944], ["O", "8d", 0.2424, 0.3649, 0.3734]]}}, "measured": ["Measured at an unlisted temperature: a = 14.926 Å, b = 5.752 Å and c = 5.204 Å (Cummings and Simonsen, American Mineralogist 55, 90, 1970; COD 9000191). The relaxed volume is 3.4% larger. In the measured cell, the relaxed fractional coordinates put every atom within 0.06 Å of its measured place."], "notes_on_the_results": {"notes": ["Relaxed CaNb₂O₆: space group Pbcn, 36 atoms in the primitive cell, 12.83 Å³ per atom, 4.63 g/cm³", "Neighbours: Ca has 8 O (6 at 2.35 to 2.43 and 2 at 2.83 Å). Nb has 6 O (5 at 1.78 to 2.12 and 1 at 2.45 Å) [NbO₆ octahedron, uneven bonds, angles 71 to 105°]. O1 has 1 Nb at 1.78 Å and 2 Ca at 2.36 and 2.43 Å. O2 has 2 Nb at 1.93 and 2.12 Å (116° apart) and 2 Ca at 2.35 and 2.83 Å. O3 has 3 Nb (1 at 1.93, 1 at 2.10 and 1 at 2.45 Å, the nearest two 136° apart). The shortest Nb–Nb distance is 3.44 Å, Ca–Nb 3.49 Å and Ca–Ca 3.69 Å.", "Formation energy: −3.199 eV per atom, from fcc Ca (space group Fm-3m), bcc Nb (space group Im-3m) and O₂ molecules.", "Magnetism: no moments survive from a start with parallel spins.", "Band gap (LAK): 4.32 eV, indirect, from a point near k = (0, 0, 0.31) to Γ. The least direct gap is 4.41 eV, at a point near k = (0, 0, 0.22). Here k is in the reciprocal axes of the conventional cell."]}, "run_times": {"this_calculation": ["VASP, LAK single point (36 atoms, 12 k-points, spin-polarised, light settings): 29 min on 4 vCPUs (AMD EPYC).", "VASP, LAK single point (36 atoms, 50 k-points): 9.7 min on 16 vCPUs (AMD EPYC).", "The learned potential PET-OMat, finite-difference Hessian to precondition DFT's relaxation (36 atoms): 17 s on 4 vCPUs (AMD EPYC).", "VASP, LAK relaxation (36 atoms, 12 k-points, 5 steps): 11 min on 16 vCPUs (AMD EPYC).", "VASP, LAK single point with band energies (36 atoms, 24 k-points, bands at 66 k-points): 30 min on 16 vCPUs (AMD EPYC).", "Together these used 16 vCPU-hours."]}}